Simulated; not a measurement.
{"formula": "NaTb(SO4)2·H2O", "space_group": "P3_121", "property": "elastic stiffness", "method": {"name": "r²SCAN, from the stresses under small strains with the atoms relaxed, at 0 K", "program": "our DFT code", "known_error": "In our tests of r²SCAN on semiconductors and insulators without moments, the bulk modulus was typically 6% from the measured one (167 crystals), and the shear modulus 4%, mostly too high (57)."}, "notes": ["The remaining notes are on the crystal's structure and ground state.", "Tb is calculated as trivalent, with its 4f electrons held in the core, so their moment and levels are left out. Its PAW file is pslibrary's, regenerated with an added f projector that was set by agreement with VASP.", "Tb's filled 4f level can really lie above the anions' bands, and narrow the gap greatly.", "The gap in r²SCAN is usually too narrow, unless a real 4f level lies inside it."], "caution": "Some of these results are doubtful; see the notes after them.", "structure": {"cell": {"a": 6.848, "c": 12.687}, "sites": [["Na", "3a", 0.4733, 0, "1/3"], ["Tb", "3b", 0.4369, 0, "5/6"], ["H", "6c", 0.0425, 0.9506, 0.5432], ["S", "6c", 0.014, 0.4567, 0.4074], ["O", "3b", 0.0878, 0, "5/6"], ["O", "6c", 0.126, 0.3846, 0.9947], ["O", "6c", 0.1274, 0.6209, 0.8503], ["O", "6c", 0.1332, 0.6485, 0.3339], ["O", "6c", 0.1725, 0.414, 0.4682]], "relaxed_in": "r²SCAN", "starting_structure": "a calculated one from the Materials Project"}, "values": {"bulk_modulus_GPa": null, "shear_modulus_GPa": null, "young_modulus_GPa": null, "poisson_ratio": null, "elastically_stable": null, "elastic_constants_GPa": null, "density_g_per_cm3": 3.79}, "ground_state": {"method": "r²SCAN", "program": "our DFT code", "energy_above_hull_meV_per_atom": 0, "magnetic_order_without_4f_moments": "none"}, "notes_on_the_results": {"notes": ["A strain of about 1% moves atoms by up to 0.37 Å, too far for the stresses to be taken as linear in it, so there are no reliable elastic constants. The crystal is very soft along that motion, or unstable. Atoms of the site H move furthest, one of them roughly along [10−1], under the strain ε₃ = −1%, ε₄ = −0.8%, ε₅ = +1.3% (x along a and y in the plane of a and b).", "A linear fit to the stresses all the same gives, in GPa, C₁₁ = 98.0, C₁₂ = 44.6, C₁₃ = 37.6, C₃₃ = 117, C₄₄ = 5.6, C₁₄ = −3.5 (atoms relaxed under strains of about 1%, x along a and y in the plane of a and b). Hill's mean of those gives a bulk modulus of 61.4 GPa and a shear modulus of 15.3 GPa. These numbers may be far off, and don't count as results."]}, "run_times": {"this_property": ["Our DFT code, r²SCAN relaxation in a fixed cell for the elastic constants, 4 runs (45 atoms, 75 k-points): from 2.4 min (10 steps) to 3.2 min (12 steps) on 16 vCPUs (AMD EPYC), summing to 10 min."]}}